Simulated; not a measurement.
{"formula": "MgAg6Al2", "space_group": "P4_2/mnm", "property": "optical response and colour of a metal", "method": {"name": "r²SCAN", "program": "dft", "known_error": "In our tests on 21 metals, its reflectance near 633 nm missed the measured one by 4 percentage points in the median, but by 19 to 28 in copper, TiN and AuAl₂, and in an earlier test by 38 in VN."}, "notes": ["The spectrum is that of independent particles, without local fields or spin–orbit coupling. The free electrons' damping isn't calculated, but taken as 0.1 eV. The transitions between bands are smeared by 0.1 eV, and their lifetimes, which would smooth peaks and dips, are left out.", "A reflectance is a flat surface's at normal incidence, and the colour is that of its mirror reflection in daylight. They and ε are means over polarisations. The film is free-standing and has that mean ε, and the sunlight is AM1.5G. The sphere is far smaller than the wavelength, and a value for a range is a mean over photon energy. The dip is the lowest clear local minimum from 390 to 750 nm, and its place is only rough.", "r²SCAN puts the filled d bands of Ag too high, so any transitions from them begin too low, in a true metal by some tenths of an eV.", "The lowest plasmon is taken as the first energy at which ε₁ rises through zero with an ε₂ under 2, or under 5 if that zero is sharp. The strongest peak of energy loss can lie far higher. Over 8 eV ε₁ often grazes zero, so the plasmon can be many eV wide, and another zero could have counted. Its energy hasn't been tested against measurement."], "structure": {"cell": {"a": 8.4, "c": 4.287}, "sites": [["Mg", "2a", 0, 0, 0], ["Ag", "4f", 0.3531, 0.3531, 0], ["Ag", "8i", 0.0156, 0.3285, 0], ["Al", "4g", 0.3102, 0.6898, 0]], "relaxed_in": "r²SCAN", "starting_structure": "a calculated one from the Alexandria database"}, "values": {"unscreened_plasma_energy_of_free_electrons_eV": 7.02, "least_unscreened_plasma_energy_over_polarisations_eV": 6.81, "polarisation_of_plasmon_and_onset": "none, as they are those of the mean ε", "lowest_plasmon_eV": 9.04, "interband_onset_eV": null, "reflectance_percent": {"450 nm": 66, "550 nm": 68, "633 nm": 67, "650 nm": 67}, "permittivity_at_633_nm": {"ε1": -11, "ε2": 17}, "dip_in_reflectance": {"wavelength_nm": 420, "reflectance_percent": 64}, "interband_ε2": {"0.5 eV": 95, "0.75 eV": 41, "1 eV": 20, "1.25 eV": 12, "1.5 eV": 10, "2 eV": 16, "3 eV": 9.1, "5 eV": 3.2}, "plasmonic_quality_−ε1/ε2_at_633_nm": 0.68, "colour_CIELAB": {"L*": 86, "a*": -2, "b*": 1, "C*": 2}, "sunlight_absorbed_by_an_opaque_piece_percent": 23, "daylight_through_a_10_nm_film_percent": 24, "width_of_hyperbolic_range_eV": 0.0, "absorption_of_a_small_sphere_in_water_um2_per_um3": {"400 to 700 nm": 17, "700 to 1350 nm": 3.6}, "mean_interband_ε2_from_800_to_2500_nm": 30}, "ground_state": {"method": "r²SCAN", "program": "dft", "energy_above_hull_meV_per_atom": 31, "magnetic_order": "none"}, "notes_on_the_results": {"notes": ["The free electrons' plasma energy is 7.02 eV (6.8 across c and 7.4 along c). With the transitions between bands, the lowest plasmon lies at 9.04 eV, where the mean ε₁ rises through zero and ε₂, with the free electrons' part, is 1.8.", "Up to 8 eV, the mean ε₂ of the transitions between bands has a local peak of 16 at 2.0 eV. It is already over 1 at 0.3 eV, the lowest energy that is looked at, so no onset is given. A clear window, in which it stays under 1 just above the plasmon, is looked for only where the plasmon lies under 5 eV.", "At 633 nm, depending on the polarisation, it reflects 69% across c and 63% along c, a contrast of 5 points by the unrounded values.", "Between 0.5 and 5 eV, a small sphere of it in water absorbs with its most prominent peak at 4.44 eV, where its cross-section for each volume is 151 μm² per μm³ and ε is −3.3 + 2.8i. The sphere's plasmon needs ε₁ near −3.5 and a small ε₂."]}, "run_times": {"this_property": ["r²SCAN single point with independent-particle optics (18 atoms, 192 k-points, 96-point k-mesh for the optics, 224 bands, k·p interpolation between the k-points): 3.0 min on 4 vCPUs (Intel Xeon)."]}}